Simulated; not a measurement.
{"formula": "Sr2IrAuAl4", "space_group": "Amm2", "property": "optical response and colour of a metal", "method": {"name": "r²SCAN", "program": "dft", "known_error": "In our tests on 21 metals, its reflectance near 633 nm missed the measured one by 4 percentage points in the median, but by 19 to 28 in copper, TiN and AuAl₂, and in an earlier test by 38 in VN."}, "notes": ["The spectrum is that of independent particles, without local fields or spin–orbit coupling. The free electrons' damping isn't calculated, but taken as 0.1 eV. The transitions between bands are smeared by 0.1 eV, and their lifetimes, which would smooth peaks and dips, are left out.", "A reflectance is a flat surface's at normal incidence, and the colour is that of its mirror reflection in daylight. They and ε are means over polarisations. The film is free-standing and has that mean ε, and the sunlight is AM1.5G. The sphere is far smaller than the wavelength, and a value for a range is a mean over photon energy. The dip is the lowest clear local minimum from 390 to 750 nm, and its place is only rough.", "The lowest plasmon is taken as the first energy at which ε₁ rises through zero with an ε₂ under 2, or under 5 if that zero is sharp. The strongest peak of energy loss can lie far higher. Over 8 eV ε₁ often grazes zero, so the plasmon can be many eV wide, and another zero could have counted. Its energy hasn't been tested against measurement."], "values": {"unscreened_plasma_energy_of_free_electrons_eV": 3.79, "least_unscreened_plasma_energy_over_polarisations_eV": 3.03, "polarisation_of_plasmon_and_onset": "along b", "lowest_plasmon_eV": 13.31, "interband_onset_eV": null, "reflectance_percent": {"450 nm": 40, "550 nm": 46, "633 nm": 57, "650 nm": 58}, "permittivity_at_633_nm": {"ε1": -5.1, "ε2": 11}, "dip_in_reflectance": {"wavelength_nm": 430, "reflectance_percent": 39}, "interband_ε2": {"0.5 eV": 60, "0.75 eV": 40, "1 eV": 25, "1.25 eV": 19, "1.5 eV": 18, "2 eV": 10, "3 eV": 9.7, "5 eV": 5.2}, "plasmonic_quality_−ε1/ε2_at_633_nm": 0.46, "colour_CIELAB": {"L*": 75, "a*": 7, "b*": 9, "C*": 11}, "sunlight_absorbed_by_an_opaque_piece_percent": 43, "daylight_through_a_10_nm_film_percent": 42, "width_of_hyperbolic_range_eV": 0.0, "absorption_of_a_small_sphere_in_water_um2_per_um3": {"400 to 700 nm": 24, "700 to 1350 nm": 6.8}, "mean_interband_ε2_from_800_to_2500_nm": 30}, "structure": {"cell": {"a": 7.4, "b": 4.238, "c": 11.562}, "sites": [["Sr", "2a", 0, 0, 0], ["Sr", "2b", 0.5, 0, 0.0981], ["Ir", "2a", 0, 0, 0.2667], ["Au", "2b", 0.5, 0, 0.825], ["Al", "4c", 0.1803, 0, 0.7282], ["Al", "4c", 0.301, 0, 0.3686]], "relaxed_in": "r²SCAN", "starting_structure": "a calculated one from the Open Quantum Materials Database"}, "ground_state": {"method": "r²SCAN", "program": "dft", "energy_above_hull_meV_per_atom": 32, "magnetic_order": "none"}, "notes_on_the_results": {"notes": ["The free electrons' plasma energy is 3.79 eV (3.6 along a, 4.6 along b and 3.0 along c). The plasmon is given for light polarised along b, where the crystal conducts best. That polarisation's ε₁ first rises through zero at 2.49 eV, but with an ε₂ of 7.6 that is too damped to count as a plasmon. The lowest zero that is sharp, or has little loss, is the plasmon at 13.31 eV.", "For light polarised along b, the ε₂ of the transitions between bands is already over 1 at 0.3 eV, the lowest energy that is looked at, so no onset is given. A clear window, in which it stays under 1 just above the plasmon, is looked for only where the plasmon lies under 5 eV.", "At 633 nm, by axis, ε is −4.2 + 11i along a, −9.4 + 8.7i along b and −1.7 + 13i along c. Depending on the polarisation, it reflects 53% along a, 68% along b and 49% along c, a contrast of 19 points.", "The absorption of a small sphere of it in water has no strong, clear peak between 0.5 and 5 eV, but rises to 86 μm² per μm³ by 5 eV. The sphere's plasmon needs ε₁ near −3.5 and a small ε₂.", "From 2.99 eV to 6.82 eV, ε₁ is negative for one polarisation and positive for another, and that is the widest of several such stretches. But to count as hyperbolic it has to be larger in size than ε₂ in both, and no such range is 0.05 eV wide. Within that stretch it comes nearest at 4.72 eV, where ε is −2.9 + 4.9i along a, 0.23 + 7.3i along b and 2.1 + 4.9i along c."]}, "run_times": {"this_property": ["r²SCAN single point with independent-particle optics (8 atoms, 320 k-points, 80-point k-mesh for the optics, 103 bands, k·p interpolation between the k-points): 95 s on 4 vCPUs (AMD EPYC)."]}}